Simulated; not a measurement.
{"defect": "interstitial O", "place": "0.5 Å into the Si from interface 2, Si(111) under SiO₂", "stack": "SiO₂ on Si(111)", "series": ["interstitial O in a stack of SiO₂ on Si(111), by its depth at interface 2, Si(111) under SiO₂"], "model": "The clean cell has 273 atoms and is 11.5 × 13.3 Å in the plane. It repeats 18 Å of Si and 12 Å of amorphous SiO₂, with no vacuum. In the plane the Si has r²SCAN's lattice constant (a = 5.444 Å). The film is one small, fully bonded network of about 2.3 g/cm³, which stands in for the glass. The channel's atoms with one, two and three bonds to O number 10, 1 and 0 at interface 1, and 10, 0 and 0 at interface 2. The cell is one of 48 networks that were annealed by switching bonds under a model of springs, with six H atoms on chosen sorts of site. The learned potential PET-MAD relaxed the lowest, and r²SCAN chose among eight for a low energy, a clean gap, a small field in the channel and a usual density. The cell was aged until 47 anneals and pushes with PET-MAD proposed nothing that r²SCAN put 0.01 eV lower. r²SCAN then relaxed its atoms and its period. A real interface has many local structures, and this is only one.", "method": "Plane-wave PAW DFT in our DFT code, with waves that fade out about a cutoff of 510 eV and end at 561, the one k-point (¼, ¼, ¼) and 0.01 eV of Gaussian smearing. The meta-GGA r²SCAN and the screened hybrid HSE06 each relaxed all the atoms, at a fixed lattice. The learned potential PET-MAD, which knows no charge, relaxed 78 starts near this site and proposed 30 forms. Rough neutral single points, and then the relaxed states' orbitals, suggested which charges could be stable with the Fermi level between about -1.6 and 2.7 eV on HSE06's scale below. No charge past ±4 was tried, nor past ±2 in a cell that differs from the clean one only by an O atom or an added H. r²SCAN relaxed the likeliest forms, and some that were built by rule, with the charge +1, 0, −1 or −2. In each charge that it held, it also relaxed any new form among the lowest two that another learned potential found from those forms and 32 or more distortions. That search had two rounds, whose starts and forms are counted together, repeats included. The second had more and other distortions, and handed up to twice as many forms to r²SCAN. HSE06 relaxed the lowest of them and further starts, with the charge +1 or 0. Each charge's lowest state was then solved again, in every functional, with a free spin and a search for lower electronic states. A charge counts only if it stays at the defect. Its periodic images are removed by this study's own solution of Komsa and Pasquarello's model, with a Gaussian charge and a fitted dipole between layers of calculated permittivity, lined up at the far atoms. As a check, HSE06 relaxed each state again in a cell of twice the area, without that search. A layer's band edges are calculated apart, in the same functional on a k-mesh, and lined up by the potential at its inner atoms. They are the bulk material's, and lack a thin layer's confinement, though a monolayer's are those of the lone sheet. A crystal's have r²SCAN's shift from spin–orbit coupling, which nothing else has, and a glass's lie in the tails of its bands. No energy has vibrations or temperature.", "known_errors": "Against 10 measured levels of dangling bonds at Si and SiC under SiO₂, HSE06 was 0.58 eV off on average (28% of the gap). That failed our check, as it did no better between like cases than predicting no change. On Si its +1/0 levels were on average 0.31 eV too low (28%), and its 0/−1 levels 0.13 eV too high (12%). On SiC those of a C adatom over a second-layer C, which may not be the measured centre, were 2.01 eV too high (62%). Against 46 measured levels of main-group defects in bulk crystals, placed in the middle of such stacks' channels, HSE06 gave a value for 43, and was 0.13 eV off on average (7% of the gap). That missed our marks, but beat predicting no change between like cases. Against 24 measured levels of transition metals placed likewise, HSE06 was 0.18 eV off on average (13% of the gap). That passed our check. Against 9 measured levels in insulators, which are less surely assigned, HSE06 gave a value for 7, and was 0.54 eV off on average (8% of the insulator's calculated gap), mostly too low. That missed our marks, but beat predicting no change between like cases. Against 36 measured valence offsets at insulators, HSE06 was 0.73 eV off on average (36% of their size), mostly too low. That missed our marks, but beat predicting no change between like cases. HSE06's isotropic hyperfine couplings were a median of 22% from 9 measured ones. That missed our marks, but beat predicting no change between like cases. This stack's HSE06 barrier for holes from Si into amorphous SiO₂, as a mean over its interfaces, is 0.90 eV (20%) under the median of 4 laboratories' measurements. This stack's HSE06 barrier for electrons from the valence edge of Si into amorphous SiO₂, as a mean over its interfaces, is 0.34 eV (8%) under the median of 2 laboratories' measurements. A 4×4 k-mesh moved r²SCAN's formation energies of seven defects by up to 0.03 eV (about 1%) in a stack on Si that is 12 Å wide, and a Si vacancy's by 0.18 eV (about 5%) in one of 11 Å. The search for forms had one round unless the method says two, and it can miss a lower one, above all in a glass. After one round, a harder search put some charge over 0.1 eV lower in r²SCAN in 18 of 70 random defects, by 0.55 eV on average (19% of those formation energies) and up to 1.3. After two, a third round did so in 8 of 50 others, by 0.47 eV on average (23% of those formation energies) and up to 1.0. A state with fewer than two unpaired electrons had our DFT code's light search for lower electronic states, and its standard one lowered none of 180 such states. In 139 defects, VASP's r²SCAN levels on the same structures differed by 0.02 eV on average (0.8% of the first layer's HSE06 gap).", "notes": ["None of the other charges that were tried gave HSE06 a deep level in that range. This cell can't show a shallow level."], "conventions": "Edges, levels and orbitals count from each functional's own valence edge of Si, where that layer comes nearest to the defect. A formation energy has the Fermi level there, and exchanges atoms with O₂ molecules. Atoms keep their numbers in the clean stack. The near atoms' places count from the defect's centre, with z across the layers. Each is at its periodic image nearest that, so a bond may cross the cell's edge. An IAO charge is an atom's charge in our DFT code's intrinsic atomic orbitals.", "band_edges_eV": {"HSE06": {"Si": {"valence": 0.0, "conduction": 1.13}, "amorphous SiO₂": {"valence": -3.65, "conduction": 3.83}}, "HISS": {"Si": {"valence": 0.0, "conduction": 1.41}, "amorphous SiO₂": {"valence": -4.15, "conduction": 4.39}}, "TASK": {"Si": {"valence": 0.0, "conduction": 1.0}, "amorphous SiO₂": {"valence": -3.4, "conduction": 5.1}}, "r²SCAN": {"Si": {"valence": 0.0, "conduction": 0.76}, "amorphous SiO₂": {"valence": -3.06, "conduction": 3.3}}, "G₀W₀ from HSE06, in the bulk crystal, on HSE06's scale, with no like correction to the defect's levels": {"known_error": "G₀W₀'s edges aren't shown to be better than the hybrids'. It has no vertex terms or vibrations, its gap of Si is 1.41 eV, or 26% over the 1.12 measured at room temperature, and a start from r²SCAN made seven crystals' gaps 6 to 15% narrower.", "Si": {"valence": -0.55, "conduction": 0.86}}}, "lowest held charges as the Fermi level rises through the gap of Si": {"HSE06": ["0"], "HISS": ["0"], "TASK": ["0"], "r²SCAN": ["0"]}, "charge_states": [{"charge": "0", "formation_energy_eV": {"HSE06": -3.15, "HISS": -3.45, "r²SCAN": -3.35}, "in_HSE06": {"net_spin_moment_mu_B": 0, "atoms": [{"atom": "O274", "bonds_angstrom": {"Si4": 1.608, "Si19": 1.634}, "bond_angles_degrees": [144.0], "iao_charge": -0.9}, {"atom": "Si4", "bonds_angstrom": {"O274": 1.608, "O227": 1.63, "Si23": 2.318, "Si13": 2.328}, "bond_angles_degrees": [103.7, 107.2, 109.1, 109.7, 110.2, 116.2], "iao_charge": 1.06, "iao_charge_in_the_clean_stack": 0.59}, {"atom": "Si19", "bonds_angstrom": {"O274": 1.634, "Si9": 2.32, "Si1": 2.326, "Si31": 2.368}, "bond_angles_degrees": [97.5, 98.7, 109.8, 110.4, 119.0, 121.3], "iao_charge": 0.51, "iao_charge_in_the_clean_stack": -0.11}], "new_bonds_angstrom": {"Si4–O274": 1.61, "Si19–O274": 1.63}, "broken_bonds_angstrom": {"Si4–Si19": 3.08}, "largest_move_of_a_host_atom_angstrom": {"within 5 Å": 0.62, "beyond": 0.2}, "included_correction_for_periodic_images_eV": 0.0, "near_atoms_angstrom": {"O274": [0.0, 0.0, 0.0], "Si4": [-1.39, 0.8, 0.0], "Si19": [1.15, -0.65, 0.96], "O227": [-1.71, 1.01, -1.59], "Si1": [2.91, 0.72, 0.29], "Si9": [1.0, -2.85, 0.26], "O272": [0.66, 1.34, -2.85], "Si23": [-3.03, -0.52, 0.96], "O202": [2.75, 1.14, -1.31], "Si13": [-1.11, 2.92, 0.93], "H148": [1.03, -2.84, -1.23], "Si168": [-0.94, 1.35, -2.97], "Si31": [0.89, -0.51, 3.31], "Si170": [1.88, 2.18, -2.21], "O218": [1.28, 3.43, -1.35], "Si2": [0.98, 3.79, 0.24], "Si12": [-2.92, -2.74, 0.15]}}, "change of HSE06's formation energy in a cell of twice the area, eV": -0.11, "higher_forms_without_the_electronic_search": {"r²SCAN": [{"eV_higher": 0.08, "net_spin_moment_mu_B": 0, "new_bonds_angstrom": {"Si2–O274": 1.62, "Si13–O274": 1.64}, "broken_bonds_angstrom": {"Si2–Si13": 3.09}}, {"eV_higher": 0.25, "net_spin_moment_mu_B": 0, "new_bonds_angstrom": {"Si4–O274": 1.61, "Si13–O274": 1.63}, "broken_bonds_angstrom": {"Si4–Si13": 3.16}}, {"eV_higher": 1.69, "net_spin_moment_mu_B": 0, "new_bonds_angstrom": {"Si4–Si168": 2.37, "Si4–O274": 1.63, "Si19–O274": 1.64, "Si23–O227": 1.68}, "broken_bonds_angstrom": {"Si4–Si19": 3.07, "Si4–Si23": 2.98, "Si168–O227": 3.28}}]}}], "to_add_to_HSE06's_formation_energies_eV": {"with O from amorphous SiO₂ that is in equilibrium with the element Si": 4.29}, "charges_tried_and_not_held": {"HSE06": {"+1": "a hole lay in the stack's own filled states, wholly or in part"}, "r²SCAN": {"+1": "a hole lay in the stack's own filled states, wholly or in part", "−1": "an electron lay in the stack's own empty states, wholly or in part", "−2": "an electron lay in the stack's own empty states, wholly or in part"}}, "agreement_of_the_functionals": {"formation_energies_of_one_sign": "1 of 1"}, "run_times": ["r²SCAN relaxation in our DFT code (273 atoms): 68 s on 16 vCPUs (AMD EPYC).", "search of the defect's forms with the learned potential PET-MAD, 2 runs (274 atoms): 580 to 637 s each on 16 vCPUs (AMD EPYC, Intel Xeon).", "r²SCAN single point with a search for lower states in our DFT code (273 atoms): 159 s on 16 vCPUs (AMD EPYC).", "r²SCAN rough single points on the proposed forms in our DFT code, 8 runs (274 atoms): 112 to 258 s each on 16 vCPUs (AMD EPYC 9755, Intel Xeon 6975P-C, Intel Xeon Platinum 8259CL).", "r²SCAN relaxation in our DFT code, 13 runs (273 to 274 atoms): 11 to 23 s each on one H100.", "relaxations with a learned potential, and not DFT, 2 runs (274 atoms): 7 to 12 s each on one shared H100.", "r²SCAN single point with a search for lower states in our DFT code (274 atoms): 12 s on one H100.", "HSE06 relaxation in our DFT code (273 atoms): 340 s on 16 vCPUs (AMD EPYC).", "HSE06 single point with a search for lower states in our DFT code (273 atoms): 35 s on one H200.", "HSE06 relaxation in our DFT code, 3 runs (274 to 547 atoms): 15 to 39 s each on one H100.", "HSE06 single point with a search for lower states in our DFT code (274 atoms): 36 s on one H100.", "HISS single point with a search for lower states in our DFT code (274 atoms): 51 s on one H100.", "HISS single point with a search for lower states in our DFT code (273 atoms): 85 s on one H200.", "TASK single point with a search for lower states in our DFT code (274 atoms): 12 s on one H100.", "TASK single point with a search for lower states in our DFT code (273 atoms): 125 s on 16 vCPUs (AMD EPYC).", "HSE06 relaxation in our DFT code (546 atoms): 43 s on one H200."]}